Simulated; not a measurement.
{"formula": "Zn2OSe", "space_group": "I-42d", "property": "orbital make-up of the electronic states", "method": {"name": "r²SCAN, with Löwdin's projections of the states", "program": "our DFT code", "known_error": "In our tests on 61 crystals, our DFT code and VASP agreed within 0.05 eV on a centre and 1 point on a share nine times in ten, but another choice of orbitals often changes a share by 10 to 60% of itself, and typically moves a centre by 0.1 eV, or by 0.3 for an early metal's d and 0.7 for a metal's p."}, "notes": ["Our DFT code projects the states on free atoms' orbitals, made orthogonal by Löwdin's method, and our own script averages over energy, so counts and shares are approximate.", "A shell's centre is the mean energy of the middle 80% of its filled states, over all its element's atoms, and its marks are the means around their 10% and 90% points. Its count includes its share of the bonds, so a formally empty shell has one too.", "What a shell has below the lowest energy that is counted, as in the 2s bands of N, O and F, is left out, so its count can be short.", "In our tests against measurement (in arXiv:1505.05245 and arXiv:2007.11150), r²SCAN put the d states of Zn and Cd 1.6 to 3.2 eV too high.", "Energies are from the valence-band top, and states are counted down to −12 eV, or −17 for Zn 3d. A shell may have gaps between its marks, so its centre is a mean and needn't be a level. Weight in a distant band can pull a mark far out, and the centre too.", "The shares of the highest filled and the lowest empty state are means over any states that are degenerate with them. Those within 0.3 eV can differ, since a flatter band nearby can outweigh that state.", "These states are calculated without spin–orbit coupling, which would split Se 4p.", "The remaining notes are on the crystal's structure and ground state.", "The gap of an oxide of Zn, Cd, In or tetravalent Sn in r²SCAN is often half the real one."], "caution": "Some of these results are doubtful; see the notes after them.", "values": {"filled_shells": {"Zn 3d": {"electrons_per_atom": 10.0, "centre_eV": -5.93, "lower_mark_eV": -6.6, "upper_mark_eV": -4.5}, "O 2p": {"electrons_per_atom": 5.4, "centre_eV": -3.75, "lower_mark_eV": -6.7, "upper_mark_eV": -1.4}, "Se 4p": {"electrons_per_atom": 5.2, "centre_eV": -2.18, "lower_mark_eV": -5.6, "upper_mark_eV": -0.4}}, "shares_within_0.3_eV_of_the_valence_band_top_percent": {"Se 4p": 79, "O 2p": 10, "Zn 3d": 7, "the rest": 5}, "shares_within_0.3_eV_of_the_conduction_band_bottom_percent": {"Se 4p": 6, "O 2p": 3, "Zn 3d": 1, "the rest": 91}, "shares_of_the_highest_filled_state_percent": {"Se 4p": 69, "O 2p": 18, "Zn 3d": 8, "the rest": 5}, "shares_of_the_lowest_empty_state_percent": {"Zn 3d": 1, "the rest": 99}}, "structure": {"cell": {"a": 5.092, "c": 10.129}, "sites": [["Zn", "8d", 0.176, 0.25, 0.125], ["O", "4a", 0, 0, 0], ["Se", "4b", 0, 0, 0.5]], "relaxed_in": "r²SCAN", "starting_structure": "a calculated one from the Alexandria database"}, "ground_state": {"method": "r²SCAN", "program": "our DFT code", "energy_above_hull_meV_per_atom": 102, "magnetic_order": "none"}, "notes_on_the_results": {"notes": ["At the conduction-band bottom the band is so light that few k-points lie near it, so the shares within 0.3 eV of it may be off by 10 points.", "The rest of the states lies in shells that aren't named, such as most elements' outer s, or in no orbital, as between the atoms. At the conduction-band bottom it is so large that the named shells are a poor description. Most metals' empty p shells aren't projected on, so their neighbours' counts and shares take in part of that weight."]}, "run_times": {"this_property": ["Our DFT code, r²SCAN single point with density of states (8 atoms, 6×6×6 k-mesh, 12×12×12 k-mesh for the density of states): 8 s on 16 vCPUs (AMD EPYC)."]}}